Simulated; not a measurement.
{"formula": "Sc2Co5ZnB2", "space_group": "P4/mbm", "property": "electric field gradients and quadrupole couplings", "method": {"name": "r²SCAN", "program": "dft", "known_error": "In our tests on 74 crystals, none a known magnet or with a U, 83 quadrupole couplings lay typically 10% from the measured ones, but small ones can be far off, and in four salts with nearly degenerate d orbitals Fe's Mössbauer splittings were mostly 1.6 to 3 times too large."}, "notes": ["The gradients are for atoms at rest. Vzz is the tensor's principal value of largest size. A coupling is the size of eQVzz/h, for the isotope's tabulated quadrupole moment Q (Stone, IAEA, INDC(NDS)-0833, 2021). A site's number counts its element's sites in the structure's order.", "At Sc, Co1, Co2 and Zn, a coarser mesh of k-points may change the gradient by up to a quarter, or by 0.04 × 10²¹ V/m² where it is small.", "The gradients are those of the magnetic state, whose order, uneven filling of the orbitals or slight distortion can give a site a gradient or an asymmetry that the structure's symmetry forbids. Where it makes a site's atoms differ, the largest is given. An NQR line leaves out the hyperfine field of that order, which would split it.", "The remaining notes are on the crystal's structure and ground state.", "r²SCAN puts the magnetic metals Cr, Fe and Co too low in energy beside many of their compounds, so one that has been made can seem unstable, most of all where that element is among its competing phases.", "r²SCAN can give a metal moments that are too large, or that the real one lacks, and can choose the wrong order."], "caution": "Some of these results are doubtful; see the notes after them.", "structure": {"cell": {"a": 8.714, "c": 2.928}, "sites": [["Sc", "4g", 0.1758, 0.6758, 0], ["Co", "2c", 0, 0.5, 0.5], ["Co", "8j", 0.0692, 0.2223, 0.5], ["Zn", "2a", 0, 0, 0], ["B", "4g", 0.3782, 0.8782, 0]], "relaxed_in": "r²SCAN", "starting_structure": "a calculated one from the Alexandria database"}, "values": {"sites": {"Sc": {"Vzz_1e21_V_per_m2": 3.0, "asymmetry": 0.93, "isotope": "45Sc", "quadrupole_coupling_size_MHz": 15.9, "highest_NQR_line_MHz": 3.1}, "Co1": {"Vzz_1e21_V_per_m2": 4.28, "asymmetry": 0.57, "isotope": "59Co", "quadrupole_coupling_size_MHz": 43.4, "highest_NQR_line_MHz": 8.99}, "Co2": {"Vzz_1e21_V_per_m2": -1.43, "asymmetry": 0.22, "isotope": "59Co", "quadrupole_coupling_size_MHz": 14.5, "highest_NQR_line_MHz": 3.1}, "Zn": {"Vzz_1e21_V_per_m2": 1.62, "asymmetry": 0.11, "isotope": "67Zn", "quadrupole_coupling_size_MHz": 4.78, "highest_NQR_line_MHz": 1.43}, "B": {"Vzz_1e21_V_per_m2": 0.19, "asymmetry": 0.28, "Vzz_axis": "at right angles to c", "isotope": "11B", "quadrupole_coupling_size_MHz": 0.19, "highest_NQR_line_MHz": 0.096}}}, "ground_state": {"method": "r²SCAN", "program": "dft", "energy_above_hull_meV_per_atom": 1, "magnetic_order": "ferrimagnetic", "kind_of_order_is_decided_in_this_method": false}, "notes_on_the_results": {"notes": ["By Löwdin's projections, B's p orbital along the axis of Vzz holds 0.96 electrons, and the two across it 0.97 each on average. These counts move charge from anions to cations, so they compare only between sites with like neighbours, and to about 0.03 electron. In our tests an imbalance of under 0.2 electron followed the gradient poorly.", "Where the asymmetry is near 1, Vzz's sign and axis say little.", "The remaining notes are on the crystal's structure and ground state.", "The magnetic order is undecided, since the lowest states are too close to rank with confidence."]}, "run_times": {"this_property": ["r²SCAN single point with electric field gradients, 2 runs (20 atoms, spin-polarised): 71 s (384 k-points) and 2.5 min (864 k-points) on 16 vCPUs (AMD EPYC).", "r²SCAN single point (20 atoms, 384 k-points, spin-polarised): 1.8 min on 16 vCPUs (AMD EPYC).", "Together these used 87 vCPU-minutes."]}}